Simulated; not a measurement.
{"formula": "La3TiAs5", "space_group": "P6_3/mcm", "property": "phonon spectrum", "method": {"name": "harmonic phonons by finite displacements in r²SCAN", "program": "Our DFT code for the forces and phonopy 4.13 for the interpolation, with our own scripts for the force constants and sums", "known_error": "In our tests of r²SCAN, 11 of 136 crystals with a measured structure had an imaginary mode, and in 7 crystals whose lowest mode was at 20i to 73i cm⁻¹, VASP's lay within 9 cm⁻¹ of it."}, "notes": ["The force constants are from frozen waves at 4 distinct wavevectors, on a superlattice that is at least 11 Å across.", "The electrons are smeared by 0.15 eV, which weakens any anomaly that comes from the Fermi surface.", "The zone's boundary is listed only where a wave doubles the cell.", "In a metal an imaginary mode can depend on the functional: in our test on a compound without moments, one of about 70i cm⁻¹ in r²SCAN was a real 75 in PBEsol.", "The k-points can move a metal's low modes far: in our tests a denser mesh raised one by half in one metal, and made a large imaginary one real in another.", "The dispersion's lines are in the reciprocal axes of the conventional cell, and run from Γ up to the wave that doubles the primitive cell. A point with * is interpolated, which is least sure for the lowest branches, and can make a real mode imaginary.", "A negative frequency is an imaginary one."], "caution": "Some of these results are doubtful; see the notes after them.", "structure": {"cell": {"a": 9.021, "c": 5.969}, "sites": [["La", "6g", 0.3802, 0, 0.25], ["Ti", "2b", 0, 0, 0], ["As", "4d", "1/3", "2/3", 0], ["As", "6g", 0.7593, 0, 0.25]], "relaxed_in": "r²SCAN", "starting_structure": "a calculated one from the Open Quantum Materials Database"}, "values": {"has_imaginary_modes": true, "most_imaginary_frequency_cm-1": -66, "most_imaginary_at": "Γ", "highest_frequency_cm-1": 292, "optical_frequencies_at_gamma_cm-1": [-66, 37, 82, 82, 86, 87, 87, 90, 90, 96, 96, 96, 97, 107, 108, 108, 110, 112, 124, 124, 124, 129, 130, 134, 134, 134, 134, 142, 142, 154, 154, 154, 154, 159, 159, 161, 161, 163, 172, 176, 180, 184, 184, 187, 193, 193, 216, 216, 258, 258, 292], "frequencies_at_zone_boundary_cm-1": {"M": [-48, -43, 47, 53, 55, 55, 63, 73, 81, 82, 88, 88, 94, 101, 101, 107, 107, 113, 113, 115, 117, 122, 122, 127, 128, 128, 134, 135, 136, 137, 141, 145, 148, 148, 153, 153, 155, 155, 159, 162, 166, 170, 177, 183, 184, 185, 187, 190, 190, 216, 216, 256, 258, 292], "L": [52, 52, 68, 68, 70, 70, 73, 73, 89, 89, 92, 92, 111, 111, 112, 112, 115, 115, 118, 118, 121, 121, 125, 125, 131, 131, 135, 135, 140, 140, 140, 140, 148, 148, 153, 153, 155, 155, 156, 156, 176, 176, 178, 178, 189, 189, 191, 191, 218, 218, 234, 234, 236, 236], "A": [62, 62, 62, 62, 66, 66, 85, 85, 90, 90, 90, 90, 105, 105, 105, 105, 116, 116, 116, 116, 121, 121, 122, 122, 128, 128, 134, 134, 138, 138, 138, 138, 155, 155, 155, 155, 156, 156, 156, 156, 175, 175, 178, 178, 189, 189, 189, 189, 216, 216, 238, 238, 238, 238]}, "dispersion_cm-1": {"(ζ, 0, 0)": {"ζ = 0": [-66, 0, 0, 0, 37, 82, 82, 86, 87, 87, 90, 90, 96, 97, 97, 97, 107, 108, 108, 110, 112, 124, 125, 125, 129, 130, 133, 133, 134, 134, 142, 142, 154, 154, 154, 154, 159, 159, 161, 161, 163, 172, 176, 180, 184, 184, 187, 193, 193, 216, 216, 258, 258, 292], "ζ = 1/4*": [-60, -12, 25, 28, 43, 74, 74, 76, 82, 83, 90, 91, 92, 97, 104, 106, 106, 110, 110, 112, 117, 124, 125, 126, 126, 127, 132, 133, 136, 137, 141, 143, 151, 151, 152, 154, 158, 158, 159, 161, 165, 171, 177, 182, 183, 184, 188, 191, 192, 216, 216, 257, 258, 292], "ζ = 1/2": [-48, -43, 47, 53, 55, 55, 63, 73, 81, 82, 88, 88, 94, 101, 101, 107, 107, 113, 113, 115, 117, 122, 122, 127, 128, 128, 134, 135, 136, 137, 141, 145, 148, 148, 153, 153, 155, 155, 159, 162, 166, 170, 177, 183, 184, 185, 187, 190, 190, 216, 216, 256, 258, 292]}, "(ζ, ζ, 0)": {"ζ = 0": [-66, 0, 0, 0, 37, 82, 82, 86, 87, 87, 90, 90, 96, 97, 97, 97, 107, 108, 108, 110, 112, 124, 125, 125, 129, 130, 133, 133, 134, 134, 142, 142, 154, 154, 154, 154, 159, 159, 161, 161, 163, 172, 176, 180, 184, 184, 187, 193, 193, 216, 216, 258, 258, 292], "ζ = 1/3*": [-45, -45, 52, 55, 55, 60, 62, 62, 76, 88, 89, 89, 98, 98, 106, 106, 107, 113, 115, 115, 117, 117, 117, 128, 128, 130, 134, 134, 137, 137, 138, 146, 146, 150, 152, 154, 156, 156, 160, 160, 166, 169, 178, 184, 185, 185, 186, 190, 190, 216, 216, 257, 257, 292], "ζ = 1/2": [-48, -43, 47, 53, 55, 55, 63, 73, 81, 82, 88, 88, 94, 101, 101, 107, 107, 113, 113, 115, 117, 122, 122, 127, 128, 128, 134, 135, 136, 137, 141, 145, 148, 148, 153, 153, 155, 155, 159, 162, 166, 170, 177, 183, 184, 185, 187, 190, 190, 216, 216, 256, 258, 292]}, "(0, 0, ζ)": {"ζ = 0": [-66, 0, 0, 0, 37, 82, 82, 86, 87, 87, 90, 90, 96, 97, 97, 97, 107, 108, 108, 110, 112, 124, 125, 125, 129, 130, 133, 133, 134, 134, 142, 142, 154, 154, 154, 154, 159, 159, 161, 161, 163, 172, 176, 180, 184, 184, 187, 193, 193, 216, 216, 258, 258, 292], "ζ = 1/4*": [-28, 35, 35, 57, 70, 77, 77, 85, 87, 87, 90, 90, 97, 101, 101, 104, 104, 107, 114, 120, 123, 123, 123, 123, 125, 130, 131, 132, 132, 144, 147, 147, 153, 154, 154, 155, 155, 157, 157, 158, 158, 174, 177, 180, 186, 186, 187, 189, 189, 225, 225, 252, 252, 270], "ζ = 1/2": [62, 62, 62, 62, 66, 66, 85, 85, 90, 90, 90, 90, 105, 105, 105, 105, 116, 116, 116, 116, 121, 121, 122, 122, 128, 128, 134, 134, 138, 138, 138, 138, 155, 155, 155, 155, 156, 156, 156, 156, 175, 175, 178, 178, 189, 189, 189, 189, 216, 216, 238, 238, 238, 238]}}, "density_of_states": {"bin_width_cm-1": 20, "percent_of_modes": [0, 1, 4, 7, 10, 14, 17, 18, 7, 10, 2, 3, 3, 0, 1], "percent_imaginary": 1.3}, "mean_frequency_cm-1": null, "zero_point_energy_meV_per_atom": null, "vibrational_entropy_J_per_K_mol_atoms": null, "isochoric_heat_capacity_J_per_K_mol_atoms": null}, "ground_state": {"method": "r²SCAN", "program": "our DFT code", "energy_above_hull_meV_per_atom": 23, "magnetic_order": "none"}, "notes_on_the_results": {"notes": ["The imaginary modes weren't calculated again with more k-points, although too few can make one where the bands are steep.", "There are imaginary modes at 2 of the 4 wavevectors that were calculated. The lowest calculated mode is 66i cm⁻¹ at Γ. It has 71% of its kinetic energy on As and 29% on La. As moves furthest. So the crystal, as calculated, would distort at 0 K, unless zero-point motion prevents it. Heat can make such a structure stable, which harmonic phonons can't show.", "The sums over the modes don't count as values, since they need every mode to be real. With every imaginary mode, which is 1.3% of all, taken as a real one of the same size, the sums over the zone give a mean frequency of 136 cm⁻¹, a zero-point energy of 25.3 meV per atom, and at 298 K an entropy of 38.2 and a heat capacity of 24.0 J/(K·mol of atoms)."]}, "run_times": {"this_property": ["Our DFT code, r²SCAN single point, 32 runs: from 19 s (18 atoms, 360 k-points) to 7.7 min (36 atoms, 180 k-points) on 16 vCPUs (AMD EPYC), summing to 2.5 h.", "phonopy, phonon spectrum and thermal properties from given force constants (18 atoms): 2 s on 4 vCPUs (Intel Xeon).", "phonopy, phonon density of states from given force constants (18 atoms): 1 s on 4 vCPUs (Intel Xeon).", "phonopy, phonon dispersion from given force constants (18 atoms): 2 s on 4 vCPUs (Intel Xeon).", "Together these used 39 vCPU-hours."]}}